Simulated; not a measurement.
{"material": "amorphous Y₀.₈Al₀.₂O₁.₅ on 4H-SiC", "family": "amorphous insulators on GaN and silicon carbide", "design": {"channel": "4H-SiC", "host": "Y", "guest": "Al", "share": 0.2, "nitrogen": 0}, "what": "one cell of amorphous Y₀.₈Al₀.₂O₁.₅", "formula": "Al8Y32O60", "method": "Quenched from the melt with the learned potential PET-MAD, which also gave the vibrations, and relaxed with its cell in r²SCAN (our DFT code). The gap with vibrations is from one snapshot, so its difference from the gap at rest is noisy. A gap is at Γ. It passes over one filled level for every 20 anions, and up to as many empty ones that are spread over fewer than ten atoms. The optical permittivity is from r²SCAN in VASP.", "check_against_measurements": {"summary": "Barriers for holes were compared with 18 photoemission values from three groups, mostly of simple oxides on GaN. A change of insulator within one group's values was 0.63 eV off, against 1.03 eV for predicting no change, but among the metal oxides alone it was hardly better than predicting no change. Barriers for electrons failed the same check (1.6 eV off, no better than no change), and oxynitrides, the interface's own dipole and the other properties are unchecked.", "properties": {"barrier for holes": {"bar": "missed, with an error in a change of 0.63 eV, where 0.5 was allowed and predicting no change gives 1.03", "least_change_taken_as_resolved": "0.65 eV"}}, "failed": {"barrier for electrons": "an error in a change of 1.63 eV, against a bar of 0.50 and 1.60 for predicting no change"}}, "known_limit": "Against 12 measured cases on GaN and SiC, ten of this method's conduction edges were within about 0.8 eV, as often high as low. MgO's was about 3 eV too low, and that of an oxide of Al and Ti 1.5 eV too high. So a change in the barrier for electrons between insulators was no better than predicting none.", "caveats": ["By our own rule, a cell is partly crystallised if its cations' strongest Bragg peak is over half a perfect crystal's. Glassy ones have 0.15 to 0.4 of it, and some lie between.", "The hybrid's gaps of these glasses can miss those of real films by about 2 eV either way. Silica's is 9.9 eV against a measured 8.9 (Afanas'ev and Stesmans, 2000), and MgO's barriers on GaN are 2.3 eV for holes and 0.1 for electrons, against a measured 1.2 and 2.8 (Supardan and colleagues, 2019)."], "quench_ps": 13.8, "partly_crystallised": false, "density_g_cm3": 4.663, "optical_permittivity_zz": 3.584, "gap_ev": {"r2scan": 4.363, "hse06": 5.327, "dielectric_dependent_pbe0": 6.32, "dielectric_dependent_pbe0_with_vibrations": 6.011}, "cations": {"Al": {"anions_around": 4.125, "median_bond_angstrom": 1.774}, "Y": {"anions_around": 6.219, "median_bond_angstrom": 2.29}}, "largest_force_left_ev_angstrom": 0.021, "structure_from_learned_potential": {"lattice_angstrom": [[11.322, 0.0, 0.0], [0.0, 11.322, 0.0], [0.0, 0.0, 11.322]], "sites_fractional": [["O", 0.1488, 0.1874, 0.1765], ["Y", 0.4072, 0.2115, 0.86], ["Y", 0.996, 0.5893, 0.4234], ["O", 0.9021, 0.4962, 0.5954], ["Al", 0.2985, 0.7162, 0.7818], ["O", 0.9275, 0.6863, 0.799], ["Y", 0.5332, 0.8161, 0.6736], ["Al", 0.694, 0.8961, 0.1555], ["O", 0.0485, 0.5209, 0.9877], ["Y", 0.7259, 0.5833, 0.5177], ["Y", 0.1696, 0.1091, 0.3628], ["O", 0.1199, 0.7593, 0.4053], ["O", 0.1627, 0.705, 0.0935], ["O", 0.8009, 0.8867, 0.2737], ["O", 0.6083, 0.6276, 0.363], ["Y", 0.4544, 0.5171, 0.2971], ["O", 0.579, 0.603, 0.9085], ["O", 0.0893, 0.3007, 0.3816], ["Y", 0.1724, 0.961, 0.703], ["O", 0.0848, 0.0187, 0.5201], ["O", 0.7566, 0.9932, 0.0585], ["Y", 0.5308, 0.7951, 0.3261], ["O", 0.4265, 0.548, 0.1083], ["O", 0.4483, 0.3854, 0.9235], ["O", 0.8401, 0.9679, 0.5403], ["O", 0.4191, 0.319, 0.6922], ["O", 0.2077, 0.2917, 0.9221], ["O", 0.3377, 0.8964, 0.6015], ["O", 0.9612, 0.3564, 0.184], ["Y", 0.873, 0.3163, 0.3543], ["Y", 0.5151, 0.2968, 0.5275], ["Y", 0.0273, 0.7851, 0.9511], ["O", 0.4074, 0.6586, 0.6663], ["O", 0.8246, 0.5023, 0.3634], ["O", 0.3624, 0.8906, 0.076], ["O", 0.328, 0.6019, 0.8818], ["Y", 0.2681, 0.6914, 0.5166], ["O", 0.4393, 0.1406, 0.096], ["Y", 0.7697, 0.6283, 0.8993], ["Y", 0.7962, 0.6476, 0.2044], ["O", 0.4286, 0.8215, 0.847], ["O", 0.6349, 0.4301, 0.6076], ["O", 0.5717, 0.1107, 0.5966], ["Y", 0.6005, 0.1962, 0.1984], ["Al", 0.0838, 0.5748, 0.1299], ["O", 0.879, 0.724, 0.5026], ["Y", 0.1299, 0.1228, 0.9901], ["Y", 0.5999, 0.4352, 0.0362], ["Al", 0.6469, 0.076, 0.724], ["O", 0.5667, 0.9712, 0.22], ["Y", 0.0478, 0.5497, 0.7127], ["Y", 0.7549, 0.1341, 0.9375], ["O", 0.5737, 0.1217, 0.8519], ["Y", 0.2041, 0.8226, 0.2375], ["O", 0.307, 0.1815, 0.4849], ["O", 0.3927, 0.4349, 0.4566], ["Y", 0.8999, 0.3792, 0.9994], ["Y", 0.9663, 0.8819, 0.4198], ["O", 0.1063, 0.1534, 0.7434], ["O", 0.9858, 0.6281, 0.2351], ["O", 0.8541, 0.7458, 0.0357], ["O", 0.173, 0.7039, 0.6854], ["Y", 0.8035, 0.3559, 0.6917], ["Y", 0.7079, 0.055, 0.4336], ["O", 0.6815, 0.6886, 0.6797], ["O", 0.5498, 0.1624, 0.3823], ["Al", 0.1156, 0.2995, 0.7938], ["O", 0.8356, 0.2266, 0.5227], ["Y", 0.2788, 0.4625, 0.9985], ["Al", 0.1064, 0.3298, 0.2241], ["Y", 0.2335, 0.3609, 0.5314], ["Al", 0.326, 0.9118, 0.9243], ["Y", 0.4899, 0.4984, 0.7579], ["Y", 0.9425, 0.1009, 0.6377], ["O", 0.2864, 0.05, 0.8743], ["O", 0.7065, 0.2731, 0.05], ["O", 0.3311, 0.984, 0.2995], ["O", 0.0631, 0.9659, 0.2778], ["Y", 0.4646, 0.7059, 0.0129], ["O", 0.3593, 0.7125, 0.3309], ["O", 0.6807, 0.9262, 0.7395], ["Y", 0.9212, 0.0347, 0.1576], ["O", 0.5709, 0.8928, 0.4821], ["O", 0.7475, 0.4327, 0.8583], ["O", 0.6186, 0.7592, 0.1408], ["O", 0.7824, 0.1574, 0.7454], ["Al", 0.4193, 0.0079, 0.1676], ["O", 0.1846, 0.459, 0.1824], ["O", 0.7717, 0.5215, 0.0715], ["O", 0.9724, 0.3591, 0.8051], ["O", 0.5654, 0.381, 0.226], ["Y", 0.4219, 0.0288, 0.4831], ["O", 0.9399, 0.1733, 0.0017], ["O", 0.9852, 0.9323, 0.7461], ["Y", 0.8377, 0.8205, 0.6779], ["O", 0.7925, 0.1504, 0.2804], ["O", 0.0575, 0.9527, 0.0387], ["O", 0.209, 0.8297, 0.8627], ["O", 0.181, 0.4067, 0.7082], ["O", 0.1528, 0.5363, 0.5127]]}, "structure_after_r2scan": {"lattice_angstrom": [[10.881, -0.068, -0.225], [-0.068, 11.437, -0.038], [-0.225, -0.038, 11.511]], "sites_fractional": [["O", 0.1633, 0.2061, 0.2052], ["Y", 0.3952, 0.2135, 0.8261], ["Y", 0.0069, 0.5876, 0.4122], ["O", 0.9014, 0.4779, 0.5916], ["Al", 0.3067, 0.7203, 0.7757], ["O", 0.9401, 0.6933, 0.8031], ["Y", 0.5376, 0.8147, 0.6685], ["Al", 0.6919, 0.8957, 0.1571], ["O", 0.0722, 0.4885, 0.0194], ["Y", 0.7274, 0.5785, 0.5155], ["Y", 0.1652, 0.1156, 0.3804], ["O", 0.1224, 0.7587, 0.403], ["O", 0.1726, 0.7034, 0.0887], ["O", 0.8034, 0.8852, 0.2756], ["O", 0.5871, 0.6148, 0.375], ["Y", 0.4206, 0.5074, 0.2854], ["O", 0.5776, 0.6111, 0.9175], ["O", 0.0841, 0.3021, 0.4056], ["Y", 0.179, 0.9369, 0.694], ["O", 0.0892, 0.0077, 0.5289], ["O", 0.7555, 0.9893, 0.0586], ["Y", 0.5365, 0.7834, 0.325], ["O", 0.4136, 0.5364, 0.093], ["O", 0.4444, 0.3794, 0.904], ["O", 0.8396, 0.9623, 0.5409], ["O", 0.4042, 0.3303, 0.6746], ["O", 0.2004, 0.2724, 0.9151], ["O", 0.3497, 0.8884, 0.5917], ["O", 0.9659, 0.3627, 0.2092], ["Y", 0.8673, 0.3219, 0.3674], ["Y", 0.5004, 0.2937, 0.5082], ["Y", 0.0372, 0.7958, 0.9598], ["O", 0.4117, 0.6555, 0.6657], ["O", 0.8246, 0.5129, 0.3567], ["O", 0.3678, 0.8907, 0.0664], ["O", 0.3228, 0.6113, 0.8769], ["Y", 0.281, 0.693, 0.509], ["O", 0.4043, 0.1335, 0.1006], ["Y", 0.772, 0.62, 0.8884], ["Y", 0.8014, 0.6429, 0.1849], ["O", 0.434, 0.8252, 0.838], ["O", 0.6309, 0.4256, 0.589], ["O", 0.5702, 0.1108, 0.59], ["Y", 0.5913, 0.1981, 0.1912], ["Al", 0.1057, 0.5745, 0.1434], ["O", 0.9001, 0.7132, 0.5211], ["Y", 0.1744, 0.1251, 0.0321], ["Y", 0.5904, 0.4342, 0.0292], ["Al", 0.6455, 0.0759, 0.7191], ["O", 0.5669, 0.9717, 0.2192], ["Y", 0.0478, 0.5775, 0.6925], ["Y", 0.761, 0.1281, 0.9348], ["O", 0.5686, 0.1237, 0.8414], ["Y", 0.191, 0.8296, 0.2346], ["O", 0.3144, 0.1764, 0.4966], ["O", 0.3691, 0.4196, 0.4416], ["Y", 0.9105, 0.3636, 0.0258], ["Y", 0.9629, 0.8758, 0.4235], ["O", 0.1084, 0.2206, 0.6788], ["O", 0.9962, 0.6399, 0.2297], ["O", 0.8583, 0.7383, 0.0286], ["O", 0.178, 0.734, 0.6699], ["Y", 0.7949, 0.3487, 0.6907], ["Y", 0.7109, 0.0608, 0.4296], ["O", 0.6893, 0.6841, 0.6825], ["O", 0.5458, 0.1604, 0.3718], ["Al", 0.0959, 0.3126, 0.7993], ["O", 0.8228, 0.2152, 0.5189], ["Y", 0.2671, 0.4602, 0.9614], ["Al", 0.1176, 0.3427, 0.2574], ["Y", 0.2242, 0.3563, 0.5663], ["Al", 0.3336, 0.9157, 0.9165], ["Y", 0.5129, 0.4953, 0.7512], ["Y", 0.9479, 0.103, 0.6357], ["O", 0.2827, 0.0471, 0.8589], ["O", 0.7051, 0.2684, 0.0418], ["O", 0.3246, 0.9794, 0.2963], ["O", 0.0568, 0.9745, 0.2933], ["Y", 0.4488, 0.7018, 0.0141], ["O", 0.3532, 0.7119, 0.3194], ["O", 0.684, 0.9292, 0.7402], ["Y", 0.9232, 0.0421, 0.1653], ["O", 0.5765, 0.8877, 0.4781], ["O", 0.699, 0.4406, 0.8253], ["O", 0.62, 0.7549, 0.1463], ["O", 0.7867, 0.1544, 0.7456], ["Al", 0.4137, 0.0003, 0.1698], ["O", 0.1966, 0.4768, 0.2351], ["O", 0.7795, 0.5106, 0.055], ["O", 0.9455, 0.3462, 0.8319], ["O", 0.5539, 0.3782, 0.2158], ["Y", 0.4249, 0.0201, 0.4754], ["O", 0.9548, 0.165, 0.0206], ["O", 0.9901, 0.9483, 0.7541], ["Y", 0.8439, 0.8255, 0.6822], ["O", 0.7933, 0.1563, 0.2782], ["O", 0.0863, 0.9514, 0.0675], ["O", 0.2108, 0.8257, 0.8635], ["O", 0.17, 0.4419, 0.7564], ["O", 0.1571, 0.5398, 0.5297]]}, "run_times": ["r²SCAN and HSE06 on the channel's crystal in our DFT code (8 atoms): 8 s on 16 vCPUs (Intel Xeon).", "melt, quench and vibrations of the glass with PET-MAD, 6 runs (100 atoms): 1,628 to 1,835 s each on 4 vCPUs (AMD EPYC, Intel Xeon).", "r²SCAN relaxation of the glass in our DFT code, 6 runs (100 atoms): 88 to 340 s each on 16 vCPUs (AMD EPYC, Intel Xeon).", "levels of the glass in our DFT code, once with HSE06 and twice with dielectric-dependent PBE0, 6 runs (100 atoms): 212 to 380 s each on 16 vCPUs (AMD EPYC, Intel Xeon).", "melt and quench of the insulator on the channel with PET-MAD, 10 runs (280 atoms): 792 to 1,312 s each on 16 vCPUs (AMD EPYC, Intel Xeon).", "r²SCAN relaxation of the stack in our DFT code, 10 runs (376 atoms): 216 to 580 s each on 16 vCPUs (AMD EPYC, Intel Xeon)."]}